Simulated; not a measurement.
{"formula": "CaAg4Al2", "space_group": "I4/mmm", "property": "electric field gradients and quadrupole couplings", "method": {"name": "r²SCAN", "program": "dft", "known_error": "In our tests on 74 crystals, 83 quadrupole couplings of various elements lay typically 10% from the measured ones, and within 25% four times in five, though small ones can be far off."}, "notes": ["The gradients are for atoms at rest. Vzz is the tensor's principal value of largest size. A coupling is the size of eQVzz/h, for the isotope's tabulated quadrupole moment Q (Stone, IAEA, INDC(NDS)-0833, 2021)."], "caution": "Some of these results are doubtful; see the notes after them.", "structure": {"cell": {"a": 6.91, "c": 5.431}, "sites": [["Ca", "2a", 0, 0, 0], ["Ag", "8h", 0.3006, 0.3006, 0], ["Al", "4d", 0, 0.5, 0.25]], "relaxed_in": "r²SCAN", "starting_structure": "a calculated one from the Alexandria database"}, "values": {"sites": {"Ca": {"Vzz_1e21_V_per_m2": 0.28, "asymmetry": 0.0, "isotope": "43Ca", "quadrupole_coupling_size_MHz": 0.277, "highest_NQR_line_MHz": 0.059}, "Ag": {"Vzz_1e21_V_per_m2": 6.97, "asymmetry": 0.02}, "Al": {"Vzz_1e21_V_per_m2": -0.46, "asymmetry": 0.0, "Vzz_axis": "along c (towards a neighbouring Al)", "isotope": "27Al", "quadrupole_coupling_size_MHz": 1.65, "highest_NQR_line_MHz": 0.494}}}, "ground_state": {"method": "r²SCAN", "program": "dft", "energy_above_hull_meV_per_atom": 14, "magnetic_order": "none"}, "notes_on_the_results": {"notes": ["At Al, a coarser mesh of k-points changes the gradient by 9%.", "By Löwdin's projections, Al's p orbital along the axis of Vzz holds 0.82 electrons, and the two across it 0.97 each on average. These counts move charge from anions to cations, so they compare only between sites with like neighbours, and to about 0.03 electron. In our tests an imbalance of under 0.2 electron followed the gradient poorly.", "At Ca and Ag, a coarser mesh of k-points may change the gradient by up to a quarter, or by 0.04 × 10²¹ V/m² where it is small."]}, "run_times": {"this_property": ["r²SCAN single point with electric field gradients (7 atoms, 15×15×15 k-mesh): 10 s on 16 vCPUs (AMD EPYC).", "r²SCAN single point with electric field gradients (7 atoms, 1,536 k-points): 16 s on 4 vCPUs (AMD EPYC).", "r²SCAN single point (7 atoms, 9×9×9 k-mesh): 13 s on 4 vCPUs (AMD EPYC).", "Together these used 4.6 vCPU-minutes."]}}